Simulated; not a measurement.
{"formula": "CsRbPtTe2", "space_group": "Imm2", "property": "Bader charges", "method": {"name": "r²SCAN+rVV10, with Bader's analysis of the density", "program": "our DFT code", "known_error": "In our tests on over 100 crystals, our DFT code's and VASP's mean charges of an element differed by 0.01 e in the median, and by about 0.3 e at most, in perchlorates, where our DFT code's match a calculation with all the electrons."}, "notes": ["A Bader charge is not an oxidation state: in a salt it's usually smaller, and in an alloy it also counts how the atoms share the space.", "Our own script averages the atoms' charges, and gives any maximum of the density on a bond between two like atoms of a non-metal or metalloid to those atoms.", "The values leave out spin–orbit coupling.", "The remaining notes are on the crystal's structure and ground state.", "Without spin–orbit coupling, a narrow gap in r²SCAN+rVV10 of a compound of Sb, Te, Hg or Tl can be too wide as well as too narrow."], "values": {"mean_charges_e": {"Cs": 0.73, "Rb": 0.78, "Pt": -0.52, "Te": -0.5}, "mean_basin_volumes_Å3": {"Cs": 37.5, "Rb": 30.4, "Pt": 28.8, "Te": 41.8}}, "structure": {"cell": {"a": 4.017, "b": 8.224, "c": 10.917}, "sites": [["Cs", "2a", 0, 0, 0], ["Rb", "2a", 0, 0, 0.4021], ["Pt", "2b", 0, 0.5, 0.1982], ["Te", "4d", 0, 0.2112, 0.698]], "relaxed_in": "r²SCAN+rVV10", "starting_structure": "a calculated one from the Open Quantum Materials Database"}, "ground_state": {"method": "r²SCAN+rVV10", "program": "our DFT code", "energy_above_hull_meV_per_atom": 7, "magnetic_order": "none"}, "run_times": {"this_property": ["Our DFT code, r²SCAN+rVV10 single point with Bader charges (5 atoms, 288 k-points): 18 s on 4 vCPUs (AMD EPYC)."]}}